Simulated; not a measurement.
{"formula": "InPSeS3", "space_group": "P1", "property": "Raman spectrum", "method": {"name": "harmonic modes at Γ, from force constants by displacements in r²SCAN+rVV10, and Born charges and Raman tensors by perturbation theory in r²SCAN, with Placzek's formula for a powder's areas at 532 nm and 300 K, off resonance", "program": "The DFT code, with our own scripts for the modes, their symmetries and their areas", "known_error": "In our tests on 40 insulators, half of 110 measured Raman lines were met within 1.4%, and nine in ten within 7%; the line of largest area was the one that is measured strongest in 8 of 10 crystals (whose spectra we took from memory), and no efficiency was set against a measured one."}, "notes": ["Strongest means of largest area. Widths aren't calculated, and a narrow line may stand taller.", "Only a few kinds of bond are examined in naming a mode's motion, so it may also stretch others.", "The remaining notes are on the crystal's structure and ground state.", "The gap in r²SCAN+rVV10 is typically 20 to 30% too narrow, by our tests."], "caution": "Some of these results are doubtful; see the notes after them.", "values": {"lines_allowed_by_symmetry": 15, "strongest_line_cm-1": 212, "strongest_line_percent_of_area": 22, "strongest_line_efficiency_1e-9_per_cm_per_sr": 1500, "total_efficiency_1e-9_per_cm_per_sr": 6800, "lines": [{"frequency_cm-1": 67, "symmetry": "A", "area_percent_of_strongest": 57, "kinetic_energy_and_motion": "Se 55%, S 23%, In 21%; turns PSeS₃ groups"}, {"frequency_cm-1": 87, "symmetry": "A", "area_percent_of_strongest": 34, "kinetic_energy_and_motion": "S 77%, In 15%; turns PSeS₃ groups"}, {"frequency_cm-1": 105, "symmetry": "A", "area_percent_of_strongest": 10, "kinetic_energy_and_motion": "In 49%, S 33%, Se 15%"}, {"frequency_cm-1": 139, "symmetry": "A", "area_percent_of_strongest": 59, "kinetic_energy_and_motion": "S 70%"}, {"frequency_cm-1": 153, "symmetry": "A", "area_percent_of_strongest": 19, "kinetic_energy_and_motion": "S 44%, Se 26%, In 23%"}, {"frequency_cm-1": 172, "symmetry": "A", "area_percent_of_strongest": 21, "kinetic_energy_and_motion": "S 46%, In 32%, P 18%"}, {"frequency_cm-1": 212, "symmetry": "A", "area_percent_of_strongest": 100, "kinetic_energy_and_motion": "Se 60%, S 27%; stretches In–Se"}, {"frequency_cm-1": 228, "symmetry": "A", "area_percent_of_strongest": 37, "kinetic_energy_and_motion": "S 58%, P 20%, Se 17%; bends PSeS₃ groups"}, {"frequency_cm-1": 284, "symmetry": "A", "area_percent_of_strongest": 86, "kinetic_energy_and_motion": "S 83%; bends PSeS₃ groups"}, {"frequency_cm-1": 308, "symmetry": "A", "area_percent_of_strongest": 3, "kinetic_energy_and_motion": "S 78%; bends PSeS₃ groups"}, {"frequency_cm-1": 320, "symmetry": "A", "area_percent_of_strongest": 6, "kinetic_energy_and_motion": "S 87%; bends PSeS₃ groups"}, {"frequency_cm-1": 361, "symmetry": "A", "area_percent_of_strongest": 13, "kinetic_energy_and_motion": "S 66%, P 21%; stretches P–Se"}, {"frequency_cm-1": 475, "symmetry": "A", "area_percent_of_strongest": 2, "kinetic_energy_and_motion": "P 57%, S 40%; stretches P–S"}, {"frequency_cm-1": 528, "symmetry": "A", "area_percent_of_strongest": 3, "kinetic_energy_and_motion": "P 60%, S 39%; stretches P–S antisymmetrically"}, {"frequency_cm-1": 545, "symmetry": "A", "area_percent_of_strongest": 3, "kinetic_energy_and_motion": "P 61%, S 39%; stretches P–S antisymmetrically"}], "optical_modes_by_where_symmetry_allows_them": {"Raman and infrared": "15A"}, "mean_electronic_permittivity": 5.63}, "structure": {"cell": {"a": 5.692, "b": 5.763, "c": 6.046, "alpha": 117.24, "beta": 117.59, "gamma": 90.48}, "sites": [["In", "1a", 0, 0, 0], ["P", "1a", 0.2583, 0.7604, 0.5043], ["Se", "1a", 0.8713, 0.4353, 0.2512], ["S", "1a", 0.1811, 0.1072, 0.7406], ["S", "1a", 0.3733, 0.835, 0.2628], ["S", "1a", 0.5641, 0.6363, 0.7363]], "relaxed_in": "r²SCAN+rVV10", "starting_structure": "a calculated one from the Open Quantum Materials Database"}, "ground_state": {"method": "r²SCAN+rVV10", "program": "dft", "energy_above_hull_meV_per_atom": 26, "magnetic_order": "none"}, "notes_on_the_results": {"notes": ["The line at 284 cm⁻¹ is 86% as strong as the strongest, so a small error could make them change places.", "In the vibration at 212 cm⁻¹, with the largest move of an atom taken as 0.1 Å, the first-order changes of length include +0.02 to +0.04 Å for In–S (2.50 to 2.51 Å long) and +0.13 Å for In–Se (2.59 Å long).", "For the three strongest lines, the sites with at least 15% of the kinetic energy are: Se (60%) in the A line at 212 cm⁻¹; S1 (43%) and S3 (25%) in the A line at 284 cm⁻¹; S1 (30%) and S3 (27%) in the A line at 139 cm⁻¹. An element's sites are numbered in the structure's order.", "With a least direct gap of only 2.61 eV in r²SCAN+rVV10, the Raman strengths are rough, and in our test a gap of 1.2 eV gave ZnO the wrong strongest line. They grow fast as a gap narrows, so any error in the gap shows in them, and a laser of 2.33 eV that is near the real gap, or above it, gives other strengths, by resonance.", "Polar modes are given at their transverse frequencies, with only the Raman area that is scattered within about 15 cm⁻¹ of those. Their longitudinal and oblique waves scatter at other frequencies, up to 569 cm⁻¹, and are left out of the lines, the total and the shares.", "A separate calculation of its harmonic spectrum, by frozen waves, found no imaginary mode at its own wavevectors."]}, "run_times": {"this_property": ["r²SCAN+rVV10 finite-difference Γ-point phonons with their ground state (6 atoms, 5×5×5 k-mesh): 2.1 min on 16 vCPUs (Intel Xeon).", "r²SCAN DFPT permittivity and Born charges with their ground state (6 atoms, 5×5×5 k-mesh, further k-points of its own for the field's response): 13 s on 16 vCPUs (AMD EPYC).", "r²SCAN DFPT Raman tensors and χ⁽²⁾ with their ground state (6 atoms, 4×4×4 k-mesh, further k-points of its own for the field's response): 5.8 min on 16 vCPUs (Intel Xeon).", "Together these used 2.2 vCPU-hours."]}}